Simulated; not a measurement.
{"material": "amorphous Hf₈₇Lu₁₃ oxynitride with 31% N", "nominal_atomic_percent": {"Hf": 32.52, "Lu": 4.86, "N": 19.41, "O": 43.21}, "how_its_cells_were_made": "The learned potential PET-MAD-S 1.6 cooled 6 melts of about 99 atoms (starting temperature 4100 to 4500 K) at 90 to 300 K/ps, with its pressure corrected to DFT's, to 45% of their starting temperature, and then to 300 K in a few ps. VASP, in r²SCAN+rVV10 without spin, then relaxed each glass's atoms and volume at 0 K. Springs kept the hot anions from pairing. So fast a quench leaves more disorder than a real glass has, and the composition may really crystallise or unmix.", "cell": "Number 1 of 5. One cell's values scatter about the glass's.", "atoms_in_the_cell": {"Hf": 32, "Lu": 5, "N": 19, "O": 43}, "structure": {"method": "A learned potential's quench, last relaxed in r²SCAN+rVV10 by our DFT code.", "cubic_cell_side_angstrom": 10.794, "positions_angstrom": {"Hf": [[0.61, 8.13, 5.88], [6.75, 2.7, 0.56], [8.05, 9.18, 6.23], [3.55, 3.07, 10.41], [0.75, 2.55, 8.39], [4.61, 7.89, 6.19], [10.18, 9.67, 3.05], [6.34, 0.53, 8.48], [1.73, 8.53, 1.03], [7.31, 5.91, 6.23], [4.04, 3.06, 6.62], [2.72, 5.94, 4.52], [3.05, 9.26, 3.76], [10.52, 4.0, 0.32], [7.86, 3.56, 8.32], [5.08, 10.44, 0.89], [5.21, 5.34, 8.88], [3.67, 8.4, 9.45], [3.25, 0.22, 7.98], [0.04, 9.65, 8.67], [6.99, 8.0, 9.28], [7.27, 7.43, 3.21], [1.1, 0.7, 5.44], [8.3, 10.15, 0.59], [8.4, 4.5, 2.74], [5.49, 4.58, 3.83], [5.38, 0.53, 4.68], [9.4, 7.12, 0.21], [0.02, 6.56, 2.99], [1.43, 0.73, 0.26], [9.78, 5.98, 8.1], [3.91, 6.45, 1.45]], "Lu": [[10.29, 2.09, 2.76], [3.04, 2.57, 3.36], [0.17, 4.02, 5.52], [8.63, 1.71, 5.71], [2.0, 5.63, 8.97]], "N": [[2.17, 7.04, 2.71], [8.6, 6.39, 1.98], [8.2, 6.34, 9.44], [10.66, 4.6, 2.37], [3.74, 9.04, 1.61], [4.84, 1.13, 7.06], [2.66, 7.8, 5.42], [4.77, 9.36, 4.76], [6.45, 3.85, 9.82], [7.04, 9.54, 7.89], [9.18, 8.98, 9.97], [4.97, 2.79, 4.66], [7.72, 1.75, 7.66], [10.64, 8.11, 1.63], [4.55, 10.36, 9.64], [8.88, 4.64, 6.79], [1.71, 9.51, 9.95], [7.35, 5.45, 4.25], [3.69, 3.97, 8.46]], "O": [[1.24, 10.38, 1.97], [0.53, 7.48, 7.86], [8.16, 9.16, 2.52], [4.95, 1.82, 0.35], [6.07, 6.98, 7.64], [7.31, 0.07, 5.2], [1.53, 3.8, 10.13], [10.61, 2.04, 6.59], [0.03, 0.78, 9.24], [9.74, 3.49, 9.24], [2.67, 1.99, 1.31], [6.14, 4.43, 7.18], [3.6, 6.71, 8.17], [1.51, 10.2, 7.06], [4.1, 4.91, 0.16], [0.71, 4.55, 7.6], [6.87, 7.84, 5.23], [9.51, 0.34, 1.77], [10.78, 5.94, 10.15], [9.95, 9.64, 6.72], [4.68, 5.97, 5.23], [6.58, 9.11, 0.38], [0.62, 6.12, 5.0], [3.84, 9.12, 7.56], [5.25, 7.19, 10.14], [5.56, 0.56, 2.69], [1.08, 2.38, 4.15], [2.27, 1.91, 6.9], [7.26, 0.83, 10.51], [8.71, 3.18, 1.15], [2.57, 7.04, 10.68], [10.04, 0.54, 4.39], [3.01, 0.55, 4.36], [2.53, 4.11, 5.38], [2.46, 1.54, 9.42], [9.84, 8.02, 4.33], [6.46, 3.84, 2.23], [9.11, 3.18, 4.2], [8.8, 7.29, 6.87], [1.05, 9.61, 4.46], [5.57, 6.73, 2.5], [3.66, 4.8, 2.88], [0.17, 2.13, 0.72]]}}, "density": {"method": "The volume that VASP's r²SCAN+rVV10 gave after the learned potential's quench.", "known_error": "It was 4% from the measured density (root mean square) in 45 oxide glasses and dense films.", "g_per_cm3": 9.96}, "thermal_conductivity": {"method": "Calculated by the harmonic theory of Allen and Feldman, in r²SCAN+rVV10 without spin, by our plane-wave PAW DFT code. That relaxed the cell's atoms again at its volume, to 0.003 eV/Å, and found its force constants by perturbation theory, at 500 eV and Γ. They were interpolated to 4×4×4 wavevectors, with the long-ranged forces of the Born charges. A mode's diffusivity sums its couplings to the others by the heat flux, and we gave that sum's delta function a Gaussian's standard deviation of 1.1 meV, which is four spacings of the lower half of the modes. The modes have Bose–Einstein statistics, and the structure is frozen at every temperature. Anharmonicity, the long free paths of sound waves, any electrons' heat and a film's interfaces are left out.", "known_error": "It usually reads low, and it failed its check on films. For about 55 bulk oxide glasses at room temperature, it gave a median 0.8 of the measured value, and 0.65 to 1.1 for eight in ten. About a quarter of those were measured as diffusivities, which we multiplied by our own heat capacities. For 19 oxide and nitride films the median was 0.8 too, but that range was 0.5 to 1.6, and it predicted the changes between one laboratory's films no better than assuming none. In–Zn and In–Ga–Zn oxides read 0.45 to 0.75, and no oxide of Hf or Zr could be checked. Other temperatures are nearly unchecked, and the cold values can be much lower still, as Si₃N₄'s was at 100 K.", "at_300_k_w_per_m_k": 0.832, "along_x_y_and_z_at_300_k_w_per_m_k": [0.835, 0.86, 0.802], "by_temperature_w_per_m_k": {"100 K": 0.433, "150 K": 0.581, "200 K": 0.693, "250 K": 0.774, "300 K": 0.832, "400 K": 0.905, "500 K": 0.946, "600 K": 0.97}}, "dielectric_response": {"method": "Perturbation theory in r²SCAN+rVV10 by our DFT code, on a shifted 2×2×2 mesh, with the ions' part from the harmonic modes at Γ. One soft mode can dominate that part in a cell.", "known_error": "These weren't themselves checked against measurements. In 356 oxide cells both constants were a median 2% above those of a method in VASP, whose static constant erred by about 25% against measured oxides. That one was 1.6 to 1.8 times too high for five of nine films with much La or Zr, and only 0.4 to 0.6 of the four highest measured constants, those of Nb₂O₅, SrTa₂O₆, LaLuO₃ and a bismuth borate.", "electronic_dielectric_constant": 5.36, "static_dielectric_constant": 21.8, "mean_born_charges_e": {"Hf": 4.82, "Lu": 3.96, "N": -3.22, "O": -2.62}}, "notes_on_the_results": {"remarks": ["2 of the 6 melts showed Bragg peaks at first, and ended amorphous only when cooled again, faster.", "One melt gave no relaxation. The relaxation stalled."]}, "run_times": ["r²SCAN+rVV10 relaxation, perturbation theory with a field and Allen–Feldman sums in our DFT code (99 atoms): 1,034 s on 16 vCPUs (AMD EPYC)."]}